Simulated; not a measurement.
{"property": "formation energy and charge levels of a defect in a 2D semiconductor or insulator", "host": "monolayer MoS₂ (2H)", "formula": "MoS2", "defect": "an adatom of Lu", "symbol": "Lu_ad", "series": ["Adatoms on monolayer MoS₂, with what is put in changing", "Monolayers with Lu as an adatom, with the host changing"], "method": "Plane-wave PAW DFT in our DFT code, on a free-standing monolayer that repeats only in its plane, with no symmetry and no vibrations. r²SCAN+rVV10 made 96 rough relaxations in a cell of 48 sites at one k-point, from different sites, remade bonds, random moves and net spins, and from the lowest neutral shapes among 120 relaxations in a learned potential. The search had no starts from the learned potential PET-MAD. In 3,051 other cases its starts gave a neutral form over 0.1 eV (4% of a typical gap) below the other first starts' in 1.0%, and such a form of another defect in 2.4%. That test covered only neutral states. r²SCAN+rVV10 relaxed the lowest few at each charge in the main cell of 108 sites at Γ, and HSE06, which has no dispersion here, relaxed the lowest few of those, and each charge's shape at the next. r²SCAN+rVV10 also tried HSE06's lowest. rev-vdW-DF2 relaxed only r²SCAN+rVV10's lowest, or failing that HSE06's. Each of these three functionals has its own lattice, which is held. Forces were brought under 0.025 eV/Å. The charges from −2 to +2 were tried. The screened hybrid is a single point on HSE06's structure. It is r²SCAN with a share of exact exchange that follows the sheet's calculated screening, from 6% at short range to 100% at long range. Spin–orbit coupling is only in the values that name it, which are single points with any moment along the normal. Each listed charge's lowest state in the main cell was tested by our DFT code's search for lower electronic states. A charged cell is corrected to a lone defect by our own form of the dielectric-slab correction (after Komsa and others, Phys. Rev. X 4, 031044), with r²SCAN+rVV10's static polarisabilities and the far atoms' potentials.", "lab_check_and_known_error": "This kind missed its lab check for levels, sites and ionisation energies, and passed it for the type of doping. The levels were measured by tunnelling in Mo and W dichalcogenides on substrates, while these sheets are free, and are themselves uncertain by 0.1 to 0.35 eV. With spin–orbit shifts added, HSE06's one-electron levels missed 21 measured depths by 0.30 eV on average (14% of the gap, against a mark of 10%), mostly by being shallower, and ordered 87% of clearly different pairs rightly. Its charge transition levels missed 12 by 0.29 eV (15%), the screened hybrid's by 0.27 (14%), and both ordered only 55% rightly. HSE06 had the measured type of doping in 24 of 26 cases, and the site, shape or spin in 10 of 14, some of them measured on thicker crystals, and two hosts' ionisation energies missed by 3% on average. Before doubtful measurements were set aside those were 25 of 29, 10 of 15 and, for three hosts, 6%. No formation energy was checked against a measurement. In r²SCAN+rVV10, and mostly in Mo and W dichalcogenides, a cell about twice as large moved formation energies and levels by 0.02 eV on average (under 1% of the mean energy or gap), though a shallow carrier's can move by 0.2. In that functional VASP repeated 49 formation energies to 0.02 eV on average (0.7% of their mean size), and 99 levels to under 0.01 eV (0.3% of the gap). In 59 cases from across this kind, a search with three times the starts found an HSE06 state that was over 0.1 eV lower (4% of a typical gap) at 10 of 195 charges, by up to 0.85 eV, though at none in a Mo or W dichalcogenide.", "definitions": "A defect counts as named while its guests stay near their sites and no other atom leaves its own by most of a bond. Other defects of the same atoms, such as swaps, weren't searched in full. Charge transition levels are thermodynamic, between the lowest shapes and spins found at each charge, and include the weakly screened energy of charging a sheet in vacuum. Of the band gaps, only the screened hybrid's and G₀W₀'s have that energy too, so a level just beyond another method's edge (a negative depth) can be inside a free sheet's gap. The screened hybrid's depths can be a few tenths of an eV too large, as its gap is mostly wider than G₀W₀'s and lacks spin–orbit coupling. A substrate or a dielectric would narrow the gap, and make donors and acceptors shallower. A carrier spreads over the cell if its mean weight on the outer half of the atoms is over 60% of that on all. A charge that is only such a carrier isn't counted, and a method that doesn't hold a charge has no value for its levels. A defect that is positive at mid-gap acts as a donor, and one that is negative as an acceptor, while a neutral one may still be a deep trap. There two charges are given where a level lies within 0.1 eV, and a neutral defect's spread carrier counts as given up. The screening length is 2π times the in-plane polarisability. One-electron levels are Kohn–Sham eigenvalues above that method's valence band, aligned by the far atoms with no charge correction. They're among the ten bands on either side of the last filled one, less those that spread over the cell. Without spin or spin–orbit coupling each holds two electrons. HSE06's solid reservoirs have r²SCAN+rVV10's cells, which are scaled to its own minimum unless they hold layers, chains or molecules. In a limit that is rich in one of the host's elements, the monolayer sets the other's, and no further compound is considered. A method in which the monolayer is unstable against its elements has no such limits. Heights count from the bent sheet, and nearest atoms are in Å from the defect's middle, with z along the normal. Moments are Hirshfeld's. A small v is a vacancy.", "notes": ["In HSE06 and r²SCAN+rVV10 neutral Lu_ad is metastable, since the same atoms are lower as another defect, which is described at the end. No barrier between them was calculated, and no other neutral value is of that form.", "Lu_ad(0) is counted, in r²SCAN+rVV10 and the runs that start from it, with a net spin of 3 μB and another shape. There: One Lu lies 1.54 Å beyond the sheet's outer plane of atoms, in a hollow, with 3 S at 2.45 Å and 3 Mo at 3.55 Å.", "Lu_ad(0) has another spin within 0.05 eV in HSE06, so its spin is undecided.", "Lu_ad(-1) is counted, in r²SCAN+rVV10 and the runs that start from it, with another shape. There: One Lu lies 1.51 Å beyond the sheet's outer plane of atoms, in a hollow, with 3 S at 2.43 Å and 3 Mo at 3.48, 3.51 and 3.53 Å.", "Lu_ad(-1) has another spin within 0.05 eV in HSE06, so its spin is undecided.", "At the charge -2, HSE06 didn't hold a further electron at the defect.", "The charge +3 wasn't tried, and may be stable too.", "In the screened hybrid the charge -1 is stable over less than 0.15 eV, which is within the method's error."], "host_values": {"lattice_constants_Å": {"HSE06": [3.15], "r²SCAN+rVV10": [3.172], "rev-vdW-DF2": [3.17]}, "bonds_in_HSE06_Å": {"Mo–S": [2.39]}, "band_gap_eV": {"HSE06": 2.22, "screened hybrid": 2.75, "r²SCAN+rVV10": 1.77, "rev-vdW-DF2": 1.73, "r²SCAN+rVV10 with spin–orbit coupling": 1.73, "G₀W₀ from r²SCAN, on HSE06's structure": 2.49}, "valence_band_from_the_vacuum_eV": {"HSE06": -6.38, "screened hybrid": -6.66, "r²SCAN+rVV10": -6.16, "rev-vdW-DF2": -6.16, "r²SCAN+rVV10 with spin–orbit coupling": -6.12}, "static_screening_length_in_r²SCAN+rVV10_Å": 42.2, "formation_energy_eV_per_formula_unit": {"HSE06": -2.92, "r²SCAN+rVV10": -2.78, "rev-vdW-DF2": -2.68}}, "formation_energy_when_neutral_eV": {"caution": "Some of these results are doubtful; see the notes after them.", "from hcp Lu": {"HSE06": 2.21, "r²SCAN+rVV10": 2.01, "rev-vdW-DF2": 2.04}, "notes_on_the_results": {"caution": ["At the charge 0, r²SCAN+rVV10 has another shape or spin than HSE06, and rev-vdW-DF2 starts from that. At the charge 0 the same atoms were 0.6 eV lower as another defect, in HSE06, which isn't counted."]}}, "energy_released_as_the_free_neutral_atom_joins_the_sheet_eV": {"HSE06": 1.79, "r²SCAN+rVV10": 2.56, "rev-vdW-DF2": 2.15}, "charge_with_the_Fermi_level_at_mid_gap": {"HSE06": "+1", "screened hybrid": "+1", "r²SCAN+rVV10": "+1", "rev-vdW-DF2": "+1"}, "charges_stable_within_the_gap": {"HSE06": [2, 1, 0], "screened hybrid": [2, 1, 0, -1]}, "charge_transition_levels": [{"transition": "(+2/+1)", "from_the_vacuum_eV": {"HSE06": -6.0, "screened hybrid": -5.89, "r²SCAN+rVV10": -6.0, "rev-vdW-DF2": -6.25, "r²SCAN+rVV10 with spin–orbit coupling": -5.99}, "above_the_valence_band_eV": {"HSE06": 0.38, "screened hybrid": 0.77, "r²SCAN+rVV10": 0.16, "rev-vdW-DF2": -0.09, "r²SCAN+rVV10 with spin–orbit coupling": 0.13}, "below_the_conduction_band_eV": {"HSE06": 1.85, "screened hybrid": 1.99, "r²SCAN+rVV10": 1.61, "rev-vdW-DF2": 1.82, "r²SCAN+rVV10 with spin–orbit coupling": 1.6}}, {"transition": "(+1/0)", "caution": "Some of these results are doubtful; see the notes after them.", "from_the_vacuum_eV": {"HSE06": -4.72, "screened hybrid": -4.82, "r²SCAN+rVV10": -5.08, "rev-vdW-DF2": -4.86, "r²SCAN+rVV10 with spin–orbit coupling": -5.09}, "above_the_valence_band_eV": {"HSE06": 1.65, "screened hybrid": 1.84, "r²SCAN+rVV10": 1.08, "rev-vdW-DF2": 1.3, "r²SCAN+rVV10 with spin–orbit coupling": 1.04}, "below_the_conduction_band_eV": {"HSE06": 0.57, "screened hybrid": 0.91, "r²SCAN+rVV10": 0.69, "rev-vdW-DF2": 0.43, "r²SCAN+rVV10 with spin–orbit coupling": 0.69}, "notes_on_the_results": {"caution": ["At the charge 0, r²SCAN+rVV10 has another shape or spin than HSE06, and rev-vdW-DF2 starts from that. At the charge 0 the same atoms were 0.6 eV lower as another defect, in HSE06, which isn't counted."]}}, {"transition": "(0/-1)", "caution": "Some of these results are doubtful; see the notes after them.", "from_the_vacuum_eV": {"HSE06": -3.87, "screened hybrid": -3.91, "r²SCAN+rVV10": -4.0, "rev-vdW-DF2": -4.17, "r²SCAN+rVV10 with spin–orbit coupling": -4.01}, "above_the_valence_band_eV": {"HSE06": 2.5, "screened hybrid": 2.75, "r²SCAN+rVV10": 2.16, "rev-vdW-DF2": 1.99, "r²SCAN+rVV10 with spin–orbit coupling": 2.12}, "below_the_conduction_band_eV": {"HSE06": -0.28, "screened hybrid": 0.0, "r²SCAN+rVV10": -0.39, "rev-vdW-DF2": -0.27, "r²SCAN+rVV10 with spin–orbit coupling": -0.39}, "notes_on_the_results": {"caution": ["At the charge 0, r²SCAN+rVV10 has another shape or spin than HSE06, and rev-vdW-DF2 starts from that. At the charge -1, r²SCAN+rVV10 has another shape or spin than HSE06, and rev-vdW-DF2 starts from that. At the charge -1 the carrier is lower when spread over the cell in r²SCAN+rVV10, where a higher state that holds it is counted. At the charge 0 the same atoms were 0.6 eV lower as another defect, in HSE06, which isn't counted. At the charge -1 the same atoms were 1.0 eV lower as another defect, in r²SCAN+rVV10's rough search, which isn't counted."]}}], "agreement_of_the_methods": "HSE06, r²SCAN+rVV10 and rev-vdW-DF2 agree on the sign of the formation energy from the elements, and span 0.20 eV, or 9% of the largest. HSE06, screened hybrid, r²SCAN+rVV10 and rev-vdW-DF2 agree on its charge at mid-gap. From the vacuum, the 4 functionals' (+2/+1) levels span 0.36 eV, or 16% of HSE06's gap. From the vacuum, the 4 functionals' (+1/0) levels span 0.36 eV, or 16% of HSE06's gap. From the vacuum, the 4 functionals' (0/-1) levels span 0.30 eV, or 14% of HSE06's gap.", "states": [{"charge": 2, "method": "HSE06", "net_spin_μB": 1, "structure": "One Lu lies 1.85 Å beyond the sheet's outer plane of atoms, in line with a site of Mo along the normal, with 3 S at 2.63 Å and 1 Mo at 3.35 Å.", "largest_moments_μB": ["Lu 0.62"], "Bader_charges_e": ["Lu +1.62"], "one_electron_levels_in_the_gap_eV": {"HSE06": ["0.92: up, filled, 57% on Lu, 24% on S, 19% on Mo", "1.85 (×2): up, empty, 38% on Lu, 31% on Mo, 31% on S", "2.06: up, empty, 78% on Mo, 19% on S", "2.09 (×2): up, empty, 45% on Mo, 35% on S, 20% on Lu", "1.75: down, empty, 35% on Mo, 33% on Lu, 32% on S", "2.01 (×2): down, empty, 37% on Mo, 34% on S, 29% on Lu", "2.21 (×2): down, empty, 50% on Mo, 38% on S, 11% on Lu"], "r²SCAN+rVV10 with spin–orbit coupling": ["0.78: filled", "1.28: empty", "1.34 (×2): empty", "1.44: empty", "1.49 (×2): empty", "1.53: empty", "1.58 (×2): empty", "1.63: empty", "1.67: empty"]}, "charge_correction_eV": 3.65, "nearest_atoms": ["Lu 0.00 0.00 3.47", "S 1.63 -0.94 1.65", "S 0.00 1.89 1.65", "S -1.63 -0.94 1.65", "Mo 0.00 0.00 0.13"], "next_states_found": [{"higher_by_eV": {"HSE06": 0.24}, "net_spin_μB": 1, "structure": "One Lu lies 1.47 Å beyond the sheet's outer plane of atoms, in a hollow, with 3 S at 2.40 (×2) and 2.48 Å and 3 Mo at 3.42 and 3.52 (×2) Å."}]}, {"charge": 1, "method": "HSE06", "net_spin_μB": 0, "structure": "One Lu lies 2.04 Å beyond the sheet's outer plane of atoms, in line with a site of Mo along the normal, with 3 S at 2.75 Å and 1 Mo at 3.53 Å.", "Bader_charges_e": ["Lu +1.24"], "one_electron_levels_in_the_gap_eV": {"HSE06": ["1.33: up, filled, 54% on Lu, 25% on S, 21% on Mo", "1.33: down, filled, 54% on Lu, 25% on S, 21% on Mo"], "r²SCAN+rVV10 with spin–orbit coupling": ["1.14: filled", "1.21: filled", "1.65 (×2): empty", "1.70 (×2): empty"]}, "charge_correction_eV": 0.95, "nearest_atoms": ["Lu 0.00 0.00 3.65", "S 0.00 1.87 1.64", "S 1.62 -0.94 1.64", "S -1.62 -0.94 1.64", "Mo 0.00 0.00 0.13"], "next_states_found": [{"higher_by_eV": {"HSE06": 0.19}, "net_spin_μB": 2, "structure": "One Lu lies 1.85 Å beyond the sheet's outer plane of atoms, in line with a site of Mo along the normal, with 3 S at 2.52 and 2.64 (×2) Å and 1 Mo at 3.35 Å."}, {"higher_by_eV": {"HSE06": 0.33}, "net_spin_μB": 2, "structure": "One Lu lies 1.40 Å beyond the sheet's outer plane of atoms, in a hollow, with 3 S at 2.40 Å and 3 Mo at 3.43 Å."}]}, {"charge": 0, "method": "HSE06", "net_spin_μB": 1, "structure": "One Lu lies 1.98 Å beyond the sheet's outer plane of atoms, in line with a site of Mo along the normal, with 3 S at 2.59 and 2.74 (×2) Å and 1 Mo at 3.47 Å.", "largest_moments_μB": ["Mo 0.39", "Mo 0.39", "Mo -0.13", "S 0.08", "Lu 0.08"], "Bader_charges_e": ["Lu +1.16"], "one_electron_levels_in_the_gap_eV": {"HSE06": ["1.49: up, filled, 52% on Lu, 25% on S, 23% on Mo", "1.66: up, filled, 56% on Mo, 35% on S, 9% on Lu", "1.52: down, filled, 54% on Lu, 24% on S, 21% on Mo"], "r²SCAN+rVV10 with spin–orbit coupling": ["1.33 (×2): filled", "1.37: filled"]}, "nearest_atoms": ["Lu 0.00 0.00 3.58", "S 0.00 1.75 1.67", "S 1.62 -1.05 1.64", "S -1.62 -1.05 1.64", "Mo 0.00 -0.11 0.12"], "next_states_found": [{"higher_by_eV": {"HSE06": 0.04}, "net_spin_μB": 3, "structure": "One Lu lies 1.56 Å beyond the sheet's outer plane of atoms, in a hollow, with 3 S at 2.46 Å and 3 Mo at 3.56 Å."}, {"higher_by_eV": {"HSE06": 0.05}, "net_spin_μB": 1, "structure": "One Lu lies 2.02 Å beyond the sheet's outer plane of atoms, in line with a site of Mo along the normal, with 3 S at 2.75 Å and 1 Mo at 3.51 Å."}]}, {"charge": -1, "method": "HSE06", "net_spin_μB": 2, "structure": "One Lu lies 1.94 Å beyond the sheet's outer plane of atoms, in line with a site of Mo along the normal, with 3 S at 2.63 (×2) and 2.75 Å and 1 Mo at 3.43 Å.", "largest_moments_μB": ["Mo 0.43", "Mo 0.43", "Mo 0.37", "Mo 0.37", "Mo -0.14", "Mo -0.14", "S 0.07"], "Bader_charges_e": ["Lu +1.05"], "one_electron_levels_in_the_gap_eV": {"HSE06": ["1.57: up, filled, 49% on Lu, 26% on S, 25% on Mo", "1.67: up, filled, 52% on Mo, 38% on S, 10% on Lu", "1.73: up, filled, 69% on Mo, 28% on S", "1.51: down, filled, 62% on Lu, 21% on S, 17% on Mo"], "r²SCAN+rVV10 with spin–orbit coupling": ["1.40: filled", "1.46: filled", "1.50: filled", "1.58: filled"]}, "charge_correction_eV": 0.73, "nearest_atoms": ["Lu 0.00 0.00 3.54", "S -1.54 -0.99 1.65", "S 0.09 1.83 1.64", "S 1.71 -0.99 1.63", "Mo 0.09 -0.05 0.11"], "next_states_found": [{"higher_by_eV": {"HSE06": 0.01}, "net_spin_μB": 0, "structure": "One Lu lies 1.94 Å beyond the sheet's outer plane of atoms, in line with a site of Mo along the normal, with 3 S at 2.64 (×2) and 2.75 Å and 1 Mo at 3.43 Å. Its moments are opposed (a broken-symmetry state), so this isn't a true gap between multiplets."}, {"higher_by_eV": {"HSE06": 0.03}, "net_spin_μB": 4, "structure": "One Lu lies 1.55 Å beyond the sheet's outer plane of atoms, in a hollow, with 3 S at 2.44 and 2.47 (×2) Å and 3 Mo at 3.53 (×2) and 3.58 Å."}]}], "lowest_neutral_shapes_of_the_search": [{"method": "r²SCAN+rVV10, roughly, in the small cell", "above_the_lowest_eV": 0.0, "net_spin_μB": 3, "structure": "One Lu lies 1.54 Å beyond the sheet's outer plane of atoms, in a hollow, with 3 S at 2.45 Å and 3 Mo at 3.55 Å."}, {"method": "r²SCAN+rVV10, roughly, in the small cell", "above_the_lowest_eV": 0.16, "net_spin_μB": 1, "structure": "One Lu lies 1.84 Å beyond the sheet's outer plane of atoms, in line with a site of Mo along the normal, with 3 S at 2.53, 2.60 and 2.62 Å and 1 Mo at 3.34 Å."}], "the_same_neutral_atoms_as_another_defect": {"lower_by_eV": {"HSE06": 0.61, "r²SCAN+rVV10": 0.41}, "method": "HSE06", "net_spin_μB": 1, "structure": "One S lies 3.37 Å beyond the sheet's outer plane of atoms, in line with a site of S along the normal, with 1 Lu at 2.29 Å. One Lu lies 1.09 Å outwards and 0.37 Å sideways from a site of S, with 6 S at 2.29, 2.91, 2.96, 3.21, 3.32 and 3.48 Å and 3 Mo at 3.19, 3.22 and 3.43 Å."}, "run_times": ["r²SCAN+rVV10 single point in our DFT code (48 atoms): 16 s on 4 vCPUs (AMD EPYC).", "r²SCAN+rVV10 rough relaxations of the search, up to eight in turn, in our DFT code, 18 runs (49 atoms): 164 to 7,543 s each on 4 vCPUs (AMD EPYC 9755).", "relaxations with a learned potential, and not DFT (49 atoms): 3 s on one shared H100.", "r²SCAN+rVV10 single point in our DFT code, 6 runs (108 to 109 atoms): 25 to 262 s each on 16 vCPUs (AMD EPYC, AMD EPYC 9755).", "r²SCAN+rVV10 relaxation in our DFT code, 19 runs (109 atoms): 96 to 446 s each on 16 vCPUs (AMD EPYC 9755, Intel Xeon 6975P-C, Intel Xeon Platinum 8375C).", "HSE06 single point in our DFT code (108 atoms): 13 s on one H200.", "HSE06 relaxation in our DFT code, 22 runs (109 atoms): 12 to 35 s each on one H100.", "r²SCAN+rVV10 search for a lower electronic state in our DFT code, 8 runs (109 atoms): 332 to 3,431 s each on 16 vCPUs (AMD EPYC 9755).", "HSE06 search for a lower electronic state in our DFT code, 7 runs (109 atoms): 32 to 48 s each on one H100.", "screened hybrid single point in our DFT code (108 atoms): 22 s on one H200.", "screened hybrid single point with a search for a lower electronic state in our DFT code, 4 runs (109 atoms): 33 to 123 s each on one H100.", "rev-vdW-DF2 single point in our DFT code (108 atoms): 21 s on 16 vCPUs (AMD EPYC).", "rev-vdW-DF2 relaxation with a search for a lower electronic state in our DFT code, 4 runs (109 atoms): 290 to 323 s each on 16 vCPUs (AMD EPYC 9755).", "r²SCAN+rVV10 spin–orbit single point in our DFT code (108 atoms): 10 s on one H200.", "r²SCAN+rVV10 spin–orbit single point with a search for a lower electronic state in our DFT code, 4 runs (109 atoms): 33 to 63 s each on one H100."]}